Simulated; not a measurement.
{"fragment": "NH2", "formula": "H2N", "covered_by": "Si*, 14 in the cell, or 14.4 a nm²", "face": "CsCl-type RuSi(110)", "about": "Part of a network of reactions for the thermal atomic layer deposition of RuSi on itself. The slab was cut from the crystal at rev-vdW-DF2's lattice (a = 2.931 Å), and is 6.3 Å thick, with its lowest 50% of atoms held and Ru and Si outermost. In rev-vdW-DF2 it had the lowest surface energy of 8 endings of 5 low-index faces that aren't polar, each in its smallest cell, at chemical potentials midway between those of the film's equilibria with its two neighbouring solids. In rev-vdW-DF2's tests of this slab with Cl, CO and an adatom, a finer k-mesh than the energies' moved an energy of adsorption by up to 0.03 eV (1.5%), a wider cell (where the site was the same) by 0.02 eV (1.1%), and more held layers by 0.04 eV (2.2%), where the percentages are of those energies' mean size. The film is taken to be this form of the crystal, though it may grow in another, or be amorphous.", "method": "Plane-wave PAW DFT in our DFT code. rev-vdW-DF2 made the structures and vibrations, from starts that learned potentials proposed, and r²SCAN+rVV10, optB88-vdW and RPBE are single points on those structures. optB88-vdW is close kin to rev-vdW-DF2, so their agreement shows little. RPBE has no dispersion, so it binds large fragments too weakly, to the slab and to each other. A star marks what is adsorbed. Energies are electronic, with no zero-point energy unless they say so. PET-MAD ran with D3 dispersion. The slab is Ru32Si32, with its lowest 32 atoms held, in a cell of 0.97 nm² by 25 Å, with a dipole correction. Its k-mesh is 2×2 shifted for structures and 3×3 for energies, which are extrapolated from a Gaussian smearing of 0.2 eV. Each energy had a search for lower electronic states. rev-vdW-DF2's also tested for a magnet, and the other methods have spin only where it found one. In a bond or a structure the slab's atoms are marked (s) and the layer's (l), and z is from the slab's highest atom under the layer alone. Atoms count as bonded within 1.22 times the sum of their covalent radii plus 0.1 Å, and hollows of different stacking aren't told apart. Wavenumbers are with the slab held still, so by the reduced mass the stretch of a bond to one of its atoms is too low, by up to about half where that atom is much the lighter. The layer is held still too, so the stretch of a heavy atom's bond to one of its light atoms can be several times too low. The layer serves as the surface. Its atoms stay near their places in the lowest arrangement found in which all touch the slab, and none of the slab's moves by over about 1.8 Å. Each energy is taken against that layer alone. Whatever the equation names is added to the whole layer. Whether such a layer would form, or last at a process's temperature, isn't tested here.", "the_layer_alone_in_rev-vdW-DF2": {"copies_by_their_bonds": {"Si to 1 Ru and 1 Si": 10, "Si to 2 Ru and 1 Si": 4}, "contacts_of_bonding_length_between_copies": {"Si–Si": 22}}, "known_errors": ["Against 9 binding energies of H, O and small molecules on Ru, Rh and Ir, derived from measurements, the mean absolute error was 0.33 eV (29% of the mean size) in rev-vdW-DF2, 0.49 (43%) in r²SCAN+rVV10, 0.33 (29%) in optB88-vdW and 0.29 (25%) in RPBE. In rev-vdW-DF2, all of them were too strong. RPBE's error is mostly that of NH₃ and two alkanes, which it binds too weakly or not at all. In rev-vdW-DF2, 7 differences between them of over 0.2 eV (0.61 on average) were 25% off, and 100% had the right sign. So rev-vdW-DF2 missed our pass mark (0.2 eV and 25%, with differences under 50% off and 85% right in sign). Trends between faces are barely tested. No measured case had a halogen, a precursor or a large ligand, or was on Mo or a compound.", "That check is of clean faces. Among spectators only two values were checked, water's binding among O on Ru and CO's barrier to burning among O on Rh (with 0.44 of a layer, against the measured 0.5), and the mean absolute error was 0.18 eV (20% of the mean size) in rev-vdW-DF2, 0.33 (37%) in r²SCAN+rVV10, 0.18 (21%) in optB88-vdW and 0.27 (30%) in RPBE. These are too few for a pass.", "A lower arrangement may exist. A fragment that is no step's reactant has seldom had such a start.", "Of 161 random states and tops on covered faces, a search twice as long from another seed found one lower by over 0.1 eV for 29 (18%), by 1.12 eV at most, and only a higher one for 25. It found one for 1 of the 2 that had none.", "In 14 random cases with no spin in the narrower cells, VASP's r²SCAN+rVV10 gave the saddles' heights over their two ends within 0.008 eV of this program's on average (1.0% of their mean size), and 0.04 eV at worst."], "search": "The learned potential PET-MAD relaxed 32 starts, and then 16 changes to the lowest. Another learned potential relaxed the lowest again, with more starts. DFT relaxed 4 of the proposed structures.", "reaction": "NH3(g) → NH2* + 0.5 H2(g)", "its_energy_eV": {"covered": {"rev-vdW-DF2": -0.59, "r²SCAN+rVV10": -0.6, "optB88-vdW": -0.68, "RPBE": -0.3, "range": "0.38 eV, 70% of their mean size (0.09 eV without RPBE)", "signs": "agree"}, "clean": {"rev-vdW-DF2": -0.31, "r²SCAN+rVV10": -0.32, "optB88-vdW": -0.36, "RPBE": 0.18}}, "rise_from_the_clean_face_eV": {"rev-vdW-DF2": -0.28, "r²SCAN+rVV10": -0.28, "optB88-vdW": -0.32, "RPBE": -0.48, "range": "0.20 eV, 59% of their mean size (0.04 eV without RPBE)", "signs": "agree"}, "in_rev-vdW-DF2": {"bonded": "N to 1 Si", "bonded_on_the_clean_face": "N to 1 Ru and 1 Si", "bonds_to_the_slab_Å": {"N1–Si(l)": [1.73]}, "own_bonds_Å": {"N1–H2": 1.02, "N1–H3": 1.02}, "bader_charge_e": -0.75, "bader_charges_e": {"N1": -1.5, "H2": 0.38, "H3": 0.38}, "work_function_eV": {"the_layer_alone": 4.31, "with_it": 3.96}, "structure_Å": "N1 0.00 0.00 4.66; H2 -0.65 0.62 5.14; H3 0.59 -0.52 5.31; Si(l) -0.10 -0.38 2.98"}, "doubts": ["Some of these results are doubtful; see the notes after them."], "notes_on_the_results": {"doubts": ["NH2* moves an atom of the slab or the layer by 0.87 Å, so it doesn't simply lie on the face as that was cut."]}, "run_times": ["a search for a fragment's layers with the learned potential PET-MAD (84 atoms): 1,604 s on 16 vCPUs (AMD EPYC).", "anneals by molecular dynamics, and relaxations with a learned potential, and not DFT (78 atoms): 102 s on one shared H100.", "relaxations with a learned potential, and not DFT, 2 runs (78 to 81 atoms): 2 to 18 s each on one shared H100.", "rev-vdW-DF2 relaxation of a slab in our DFT code, 9 runs (78 to 81 atoms): 53 to 233 s each on 16 vCPUs (AMD EPYC, Intel Xeon).", "rev-vdW-DF2 single point on a slab in our DFT code, with a search for lower electronic states, 5 runs (78 to 81 atoms): 32 to 774 s each on 16 vCPUs (AMD EPYC, Intel Xeon).", "a search for a fragment's poses with the learned potential PET-MAD (81 atoms): 240 s on 16 vCPUs (Intel Xeon).", "r²SCAN+rVV10 single point on a slab in our DFT code, with a search for lower electronic states, 2 runs (78 to 81 atoms): 114 to 143 s each on 16 vCPUs (AMD EPYC, Intel Xeon).", "optB88-vdW single point on a slab in our DFT code, with a search for lower electronic states, 2 runs (78 to 81 atoms): 37 to 41 s each on 16 vCPUs (AMD EPYC).", "RPBE single point on a slab in our DFT code, with a search for lower electronic states, 2 runs (78 to 81 atoms): 23 to 26 s each on 16 vCPUs (AMD EPYC).", "rev-vdW-DF2 force constants of an adsorbate by finite differences in our DFT code (81 atoms): 254 s on 16 vCPUs (AMD EPYC)."]}